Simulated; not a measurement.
{"formula": "MgGa2SiN4", "space_group": "I-42m", "property": "point defect", "of": {"defect": "Si on Ga's site"}, "method": {"name": "HSE06 supercell at one k-point, with the atoms held where r²SCAN left them after a search in PBEsol, and corrected for its size", "program": "VASP 6.6.1, with our DFT code for the band gap and the permittivities, and pydefect 0.10.1 for the correction", "known_error": "This sort of defect wasn't checked systematically, but donors' levels deeper than 0.1 eV were 0.3 eV from measured ones on average, and anion vacancies' 0.5 eV."}, "notes": ["Charges from +1 to −1 were calculated, in a supercell of 80 atoms whose images lie 9.6 Å apart. There, at one mean-value k-point, away from Γ, VASP relaxed ten defect structures with PBEsol, and then, with r²SCAN, the best at each charge that the defect held. A relaxation stops, often at its first step in the second functional, once it is predicted to gain under 4 meV more in the first or 8 meV in the second, and that gain is counted. One that runs out of steps may have up to 50 meV left. The size correction (after Kumagai and Oba) uses a static permittivity of 8.8 to 9.5 by axis.", "Only the nearest neighbours are listed, so longer bonds may be left out.", "The remaining notes are on the crystal's structure and ground state.", "The gap in r²SCAN is typically 20 to 30% too narrow, by our tests."], "caution": "Some of these results are doubtful; see the notes after them.", "structure": {"cell": {"a": 4.538, "c": 8.505}, "sites": [["Mg", "2a", 0, 0, 0], ["Ga", "4d", 0, 0.5, 0.25], ["Si", "2b", 0, 0, 0.5], ["N", "8i", 0.2211, 0.2211, 0.3793]], "relaxed_in": "r²SCAN", "starting_structure": "a calculated one from the Alexandria database"}, "values": {"host_band_gap_eV": 4.19, "stable_charges": [1, 0], "transition_levels": [{"charges": "+1/0", "above_valence_band_eV": 4.15, "below_conduction_band_eV": 0.05, "kind": "shallow donor"}]}, "ground_state": {"method": "r²SCAN", "program": "our DFT code", "energy_above_hull_meV_per_atom": 29, "magnetic_order": "none"}, "notes_on_the_results": {"notes": ["VASP then ran HSE06 on two of the defect's structures and on the perfect cell, with the atoms held. Those are the states that were stable in r²SCAN or might become so, and the hybrid hasn't tested any other charge. The valence-band top is the perfect cell's highest level, moved by r²SCAN's step from its k-point to the true top, and the gap of 4.2 eV is HSE06's by our DFT code.", "As the Fermi level rises through the gap, the defect's charge goes from +1 to 0. (+1/0) is shallow: no deeper state of its electron was found, and a hydrogen-like model with a calculated band mass of 0.28 free-electron masses binds it by roughly 0.047 eV. No negative state was found to be stable in the gap.", "Counting from the valence-band top, the study from r²SCAN's energies, in the same gap, has (+1/0) shallow, about 0.047 eV from the conduction-band bottom by a hydrogen-like model.", "At a charge of +1, it has 4 N at 1.78 Å, where Ga had 4 N at 1.95 Å.", "In HSE06 some of the charge is in a band at a charge of 0, so that state is left out.", "At a charge of −1 the extra electrons spread widely from each of the search's usual starting structures that settled in PBEsol, whose conduction band lies too low. So three distorted starting structures were relaxed again at a k-point where that band lies 0.91 eV higher. The lowest structure that kept those electrons localised was relaxed in r²SCAN at the usual k-point, and kept them there too.", "These further numbers aren't settled. A state at a charge of 0 isn't counted, since some of the charge is in a band. If it is counted, then by HSE06's own states, at +1 and 0, (+1/0) lies 0.28 eV inside the conduction band. The energy of so spread an electron depends on the cell. At its one k-point, the perfect crystal's lowest empty level lies 0.70 eV above the conduction-band bottom, and the electron gains up to 0.15 eV by exchange with itself.", "A shallow level's depth isn't the hybrid's own, since the model takes its mass and permittivity from the study in r²SCAN. HSE06 often makes so wide a gap too narrow, by a few tenths of an eV or, in the widest, by over 2 eV, so levels may lie further from one edge or both than is given, and one just inside the true gap may be missed."]}, "run_times": {"this_property": ["Our DFT code, r²SCAN single point (8 atoms, 5×5×5 k-mesh): 7 s on 4 vCPUs (AMD EPYC).", "Our DFT code, HSE06 single point with band energies (8 atoms, 75 k-points, bands at 3 k-points): 24 s on 16 vCPUs (AMD EPYC).", "Our DFT code, r²SCAN single point with band energies (8 atoms, 245 k-points, bands at 4 k-points): 8 s on 4 vCPUs (AMD EPYC).", "Our DFT code, r²SCAN DFPT Γ-point phonons, permittivity and Born charges with their ground state (8 atoms, 5×5×5 k-mesh, further k-points of its own for the field's response): 4 s on one H100 GPU.", "pydefect, finite-size charge corrections, 11 runs: 2 to 3 s each on 4 vCPUs, summing to 23 s.", "Its runs, timed or not, include those on the perfect crystal, and the semilocal search for the defect's structures."]}}